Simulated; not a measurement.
{"material": "amorphous Ta₄₆Ti₄₄Ni₁₀", "nominal_atomic_percent": {"Ni": 10.0, "Ta": 46.0, "Ti": 44.0}, "how_its_cells_were_made": "The learned potential PET-MAD-S 1.6 cooled 6 melts of about 100 atoms (starting temperature 2000 to 2300 K) at 16 to 53 K/ps, with its pressure corrected to DFT's, to 45% of their starting temperature, and then to 300 K in a few ps. VASP, in r²SCAN at one k-point, without spin, then relaxed each glass's atoms and volume at 0 K. So fast a quench leaves more disorder than a real glass has, and the composition may really crystallise or unmix.", "cell": "Number 5 of 6. One cell's values scatter about the glass's.", "atoms_in_the_cell": {"Ni": 10, "Ta": 46, "Ti": 44}, "structure": {"method": "A learned potential's quench, relaxed in r²SCAN by VASP.", "cubic_cell_side_angstrom": 11.976, "positions_angstrom": {"Ni": [[10.4, 11.88, 1.24], [1.12, 11.12, 7.61], [5.04, 4.54, 2.07], [7.14, 6.25, 2.01], [8.53, 4.9, 10.28], [10.2, 10.14, 9.88], [2.05, 11.33, 5.35], [10.89, 11.71, 6.17], [4.9, 11.12, 9.25], [3.12, 7.15, 4.6]], "Ta": [[11.52, 2.02, 10.72], [2.18, 2.39, 11.63], [10.05, 7.54, 6.66], [9.1, 2.64, 9.28], [3.96, 3.19, 7.28], [4.34, 11.01, 4.59], [9.46, 7.67, 9.52], [3.25, 11.62, 11.71], [4.89, 9.21, 11.07], [0.77, 2.72, 3.79], [6.34, 11.67, 11.4], [6.98, 0.83, 8.81], [6.49, 8.81, 3.23], [0.15, 4.1, 1.1], [0.04, 9.0, 8.27], [9.33, 10.11, 7.61], [6.23, 10.61, 6.78], [5.89, 3.92, 4.99], [4.82, 8.51, 8.25], [8.45, 0.5, 6.42], [1.38, 4.16, 6.4], [7.05, 2.4, 11.16], [9.5, 3.28, 0.21], [2.26, 7.47, 9.15], [10.9, 7.38, 4.11], [4.78, 6.83, 0.61], [8.95, 7.86, 2.36], [11.42, 3.29, 8.09], [11.8, 6.1, 8.36], [11.88, 7.24, 1.48], [7.79, 1.07, 1.61], [6.76, 6.99, 9.72], [10.64, 2.25, 5.61], [2.66, 9.24, 6.58], [0.95, 7.02, 6.07], [9.5, 6.32, 0.13], [2.48, 8.4, 11.98], [1.45, 8.76, 3.64], [8.77, 9.46, 4.87], [7.37, 3.75, 2.02], [1.12, 1.44, 6.59], [8.1, 2.42, 4.31], [3.52, 6.13, 7.03], [7.33, 9.83, 9.58], [2.7, 6.32, 2.16], [2.88, 3.36, 2.21]], "Ti": [[8.13, 10.47, 1.72], [9.17, 0.18, 11.0], [2.91, 0.42, 2.52], [10.92, 9.85, 2.69], [6.28, 3.9, 8.88], [3.24, 1.82, 4.9], [4.12, 4.13, 11.62], [3.68, 0.13, 7.34], [10.89, 0.44, 8.52], [0.01, 8.03, 10.82], [3.33, 4.63, 4.62], [4.92, 1.8, 0.79], [6.72, 5.09, 11.69], [0.45, 11.95, 3.83], [11.74, 9.67, 5.61], [6.19, 5.85, 6.93], [1.78, 1.02, 9.28], [5.35, 6.34, 3.59], [7.25, 8.27, 0.2], [9.66, 0.08, 3.9], [3.87, 8.92, 2.54], [8.91, 5.38, 7.94], [2.55, 10.16, 9.49], [5.28, 11.02, 1.72], [2.07, 4.04, 9.28], [7.44, 8.14, 7.23], [11.22, 4.86, 10.51], [0.21, 11.22, 10.87], [4.32, 5.87, 9.76], [9.91, 9.27, 0.07], [0.51, 1.07, 1.26], [9.94, 5.06, 2.72], [6.99, 11.57, 4.1], [1.86, 5.75, 11.51], [8.05, 3.27, 6.79], [10.32, 2.32, 2.56], [5.11, 8.3, 5.49], [5.86, 1.37, 6.17], [1.26, 10.36, 1.38], [4.45, 1.74, 9.9], [8.05, 6.24, 4.81], [0.74, 5.44, 3.6], [10.72, 4.99, 5.64], [5.36, 1.82, 3.25]]}}, "density": {"method": "The volume that VASP's r²SCAN gave after the learned potential's quench.", "known_error": "Against 31 measured amorphous metals it was 3% high on average, and its root-mean-square error in a change was 9%.", "g_per_cm3": 10.6}, "resistivity": {"method": "Calculated by the Kubo–Greenwood formula, in r²SCAN without spin, by our plane-wave PAW DFT code, at 500 eV on a shifted 3×3×3 mesh. The formula's delta function is broadened to a half-width of 0.1 eV at 1/e of its height. The conductivity is averaged over the axes. The structure is VASP's relaxed one, with no thermal motion, so the temperature enters only by the Fermi function. Spin–orbit coupling, localisation beyond the cell, and a real sample's impurities, voids and surfaces are left out.", "known_error": "It narrowly missed our bar on 93 measured amorphous metals with under 40% of Mn, Fe and Co. It was about 10% low on average, and the root-mean-square error of the logarithm was 26% (32% among films), against 53% for one constant. By a split made afterwards, the 71 that are based on transition metals give 21% against 28%, with 83% of clearly different pairs in the right order, where our bar is 85%. All ten that measure over 300 µΩ cm came out at 0.4 to 0.7 of that. Only one of the 93 held nitrogen, and none was a boride or phosphide of an early transition metal.", "cautions": ["Some of these results are doubtful; see the notes after them."], "at_300_k_microohm_cm": 163.0, "at_other_broadenings_microohm_cm": {"0.05 eV": 168.0, "0.2 eV": 155.0, "0.4 eV": 147.0}, "notes_on_the_results": {"cautions": ["In this cell, the program found no broadening at which the conductivity is level at 300 K.", "Among the checked alloys that were calculated at 100 to 200 µΩ cm, one constant did as well as this method (22%), so a small difference from another such alloy may not be real."]}}, "density_of_states": {"method": "Our sums over the same levels, in r²SCAN without spin, by our plane-wave PAW DFT code, each broadened by exp(−x²/s²) with s = 0.15 eV, and counting both spins.", "known_error": "It wasn't checked against measurements. A measured Sommerfeld coefficient is larger than the bare one, by the electrons' coupling to vibrations and spins.", "at_the_fermi_level_per_ev_and_atom": 1.0}, "run_times": ["r²SCAN ground state and Kubo–Greenwood sums in our DFT code (100 atoms): 358 s on 16 vCPUs (AMD EPYC)."]}